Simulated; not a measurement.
{"formula": "Cs2Li2TiSe4", "space_group": "C222", "property": "band gap under pressure", "method": {"name": "r²SCAN+rVV10, from cells of slightly less and more volume with the shape and atoms relaxed, at 0 K", "program": "dft", "known_error": "In our tests of r²SCAN on nine mostly stiff crystals without moments, the gap's dE/d ln V was on average 1.0 eV from the measured one and its dE/dP 7 meV per GPa, though a soft crystal's error per GPa can be many times that."}, "notes": ["The remaining notes are on the crystal's structure and ground state.", "The gap in r²SCAN+rVV10 is typically 20 to 30% too narrow, by our tests."], "caution": "Some of these results are doubtful; see the notes after them.", "structure": {"cell": {"a": 6.212, "b": 13.933, "c": 6.195}, "sites": [["Cs", "4k", 0.25, 0.25, 0.2701], ["Li", "2a", 0, 0, 0], ["Li", "2c", 0.5, 0, 0.5], ["Ti", "2b", 0, 0.5, 0], ["Se", "8l", 0.2263, 0.4042, 0.7754]], "relaxed_in": "r²SCAN+rVV10", "starting_structure": "a calculated one, made by putting other elements into a structure from the Materials Project or the Crystallography Open Database and relaxing it with the learned potential PET-OMat"}, "values": {"gap_slope_with_pressure_meV_per_GPa": -57.1, "gap_slope_with_log_volume_eV": 1.14, "least_direct_gap_slope_with_log_volume_eV": 0.81, "hydrostatic_bulk_modulus_GPa": 19.9}, "ground_state": {"method": "r²SCAN+rVV10", "program": "dft", "energy_above_hull_meV_per_atom": 0, "band_gap_eV": 2.18, "magnetic_order": "none"}, "notes_on_the_results": {"notes": ["With 2% less and more volume (steps of 0.02 in ln V), and the shape and atoms relaxed, the pressure changes by +0.42 and −0.37 GPa, which is a bulk modulus of 19.9 GPa. Each 1% of volume changes a by 0.32%, b by 0.38% and c by 0.29%.", "The r²SCAN+rVV10 gap changes by −23 meV when squeezed and by +23 meV when stretched, so dE/d ln V is 1.14 eV and dE/dP is −57.1 meV per GPa.", "The least direct gap changes by −16 meV when squeezed and by +17 meV when stretched, so its dE/d ln V is 0.81 eV and its dE/dP is −40.5 meV per GPa.", "A slope of under 1 eV in the volume is within the method's error, so even its sign is unsure."]}, "run_times": {"this_property": ["r²SCAN+rVV10 relaxation in a fixed cell, 6 runs (9 atoms, 144 k-points): from 9 s (1 step) to 20 s (4 steps) on 16 vCPUs, summing to 83 s.", "r²SCAN+rVV10 single point with band energies, 3 runs (9 atoms, 36 k-points): from 22 s (bands at 30 k-points) to 24 s (bands at 36 k-points) on 4 vCPUs (Intel Xeon), summing to 69 s.", "Together these used 27 vCPU-minutes."]}}